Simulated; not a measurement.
{"formula": "IrZn6", "space_group": "Fm-3m", "property": "relaxed structure and formation energy", "method": {"name": "r²SCAN", "program": "dft", "known_error": "On alloys and other crystals with few anions or none in our tests, it missed measured formation enthalpies by 0.05 eV per atom and volumes by 1.5% on average. Its competing phases and elements may have used any of our builds. Put on one zero, their energies agreed within 0.13 meV per atom in nine of ten, but about one magnetic run in fifty ended in another state."}, "notes": ["A learned potential took the relaxation's first steps, and DFT finished it. No distortion of lower symmetry was looked for, except any that an order of spins or orbitals brings, so the crystal may be unstable against one.", "The values with spin–orbit coupling rest on a further run, with no atom moved. All the others leave it out.", "The hull is built from a list of measured and predicted phases of these elements, in the same method. Most of those were relaxed by a learned potential and then loosely by DFT, which in a few left the potential's cell as it was.", "In our tests the cohesive energies of 22 transition metals missed by 0.4 eV per atom on average, and a compound carries its elements' errors in proportion.", "The states at the Fermi level are averaged over about 0.1 eV.", "The formation energy is relative to fcc Ir and hcp Zn."], "structure": {"cell": {"a": 7.479}, "sites": [["Ir", "4a", 0, 0, 0], ["Zn", "24d", 0, 0.25, 0.25]], "relaxed_in": "r²SCAN", "before_relaxation": {"source": "a calculated one from the Open Quantum Materials Database", "space_group": "Fm-3m", "cell": {"a": 7.567}, "sites": [["Ir", "4a", 0, 0, 0], ["Zn", "24d", 0, 0.25, 0.25]]}}, "values": {"formation_energy_eV_per_atom": -0.164, "energy_above_hull_meV_per_atom": 49, "cohesive_energy_eV_per_atom": 2.44, "band_gap_eV": 0.0, "states_at_fermi_level_per_eV_per_atom": 0.3, "unenhanced_sommerfeld_coefficient_mJ_per_K2_per_mol_of_atoms": 0.7, "density_g_per_cm3": 9.28, "volume_Å3_per_atom": 14.94, "magnetic_order": "none", "formation_energy_with_spin_orbit_eV_per_atom": -0.159, "band_gap_with_spin_orbit_eV": 0.0, "states_at_fermi_level_with_spin_orbit_per_eV_per_atom": 0.3, "dimensions_of_bonding": 3, "is_polar": false, "nearest_neighbours_Å": {"Ir–Zn": 2.64}, "neighbours": {"Ir": "12 Zn at 2.64 Å [cuboctahedron]", "Zn": "2 Ir at 2.64 Å and 8 Zn at 2.64 Å"}, "lowest_mixture_of_other_formulas": [{"formula": "Ir2Zn11", "space_group": "I-43m", "share_of_atoms": 0.675, "formation_energy_eV_per_atom": -0.225, "structure_is_from": "the Materials Project"}, {"formula": "Ir3Zn22", "space_group": "C2/m", "share_of_atoms": 0.325, "formation_energy_eV_per_atom": -0.185, "structure_is_by_analogy": true}], "energy_above_that_mixture_meV_per_atom": 49}, "notes_on_the_results": {"notes": ["Another structure of this formula, one from Alexandria in space group Cmmm, lies 24 meV per atom below the crystal. That structure has a formation energy of −0.188 eV per atom and 14.9 Å³ per atom, and is listed with 7 atoms in its primitive cell. On its own mesh of k-points, that structure's gap is zero in r²SCAN.", "No lower state came from starting with parallel or opposed spins."]}, "run_times": {"relaxation_and_ground_state": ["The learned potential PET-MAD, first guess at the structure, which DFT may not use (7 atoms): 10 s on 4 vCPUs (Intel Xeon).", "r²SCAN single point, 9 runs: from 3 s (7 atoms, 432 k-points, light settings) to 14 s (7 atoms, 1,024 k-points) on 4 vCPUs (Intel Xeon), summing to 82 s.", "r²SCAN single point (14 atoms, 256 k-points, spin-polarised, light settings): 4 s on 16 vCPUs (AMD EPYC).", "r²SCAN relaxation (7 atoms, 7×7×7 k-mesh, 5 steps): 12 s on 4 vCPUs (Intel Xeon).", "r²SCAN single point with band energies (7 atoms, 432 k-points, bands at 83 k-points): 7 s on 4 vCPUs (Intel Xeon).", "r²SCAN single point with density of states (7 atoms, 6×6×6 k-mesh, 12×12×12 k-mesh for the density of states): 8 s on 4 vCPUs (Intel Xeon).", "r²SCAN+SOC single point with density of states (7 atoms, 6×6×6 k-mesh, 12×12×12 k-mesh for the density of states): 7 s on 16 vCPUs (AMD EPYC).", "Together these used 11 vCPU-minutes."]}}